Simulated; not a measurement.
{"material": "Ruddlesden–Popper Sr₂TiO₄ with 4 Ba for Sr in 4 formula units, in the lowest arrangement found, stress-free", "wanted": "its permittivity, soft modes and gap, as a capacitor's dielectric", "series": ["Ruddlesden–Popper Sr₂TiO₄ with n times 1 Ba for Sr, in the lowest arrangement found, stress-free: the share changes", "Ruddlesden–Popper Sr₂TiO₄ with 4 M for Sr in 4 formula units, in the lowest arrangement found, stress-free: M changes"], "method": "Plane-wave PAW DFT in VASP 6.6.1 (a patched build, r10), at 0 K and without spin, in a neutral periodic cell, Sr₄Ba₄Ti₄O₁₆. It has a cutoff of 600 eV, mostly the GW potentials, a correction for Pulay stress, and 8 k-points, moved a quarter of a step off Γ. The learned potential PET-MAD relaxed all 10 distinct arrangements of the added and missing atoms. It then searched for distortions from 214 shaken starts, and PBEsol relaxed its lowest minimum. The arrangements had two searches, of which the second and longer favoured symmetric ones, and replaced the first only if PBEsol put it 3 meV per formula unit lower. As the cell repeats, its added Ba atoms form endless sheets of sites under 4 Å apart. Each functional relaxed the atoms and the lattice itself, and went on downhill wherever a vibration at Γ was unstable, alone or with a strain, whose stiffness was taken from the learned potential. So only distortions with this cell's period were tried. Force constants are by central differences: along all 81 directions in PBEsol, and along the soft and polar ones (18 in r²SCAN+rVV10 and 18 in the LDA) in the others, with PBEsol's between the rest. Optical permittivities and Born charges are by perturbation theory, which VASP doesn't have for meta-GGAs. So each permittivity that is labelled r²SCAN+rVV10 has that functional's structure and forces, but PBEsol's optical part and Born charges on that structure. For fields of 1 MV/cm, the atoms are relaxed at fixed strain under the field's forces on their zero-field Born charges, with the symmetry that the field leaves. Gaps are on a finer mesh through Γ. A hybrid's is for the r²SCAN+rVV10 structure, as PBEsol's gap there plus the hybrid's change from it on a coarse mesh. The dielectric-dependent hybrid is PBE0 with its share of exact exchange set to 1 over PBEsol's mean optical permittivity there.", "definitions": "Permittivities are relative and at fixed strain, for one domain with classical ions at 0 K, and have no part from moving walls, hopping defects or carriers. a, b and c are the conventional axes of the ideal Ruddlesden–Popper structure, as this cell deforms them. Where it shears them, values along a, b and c are along the three perpendicular directions that lie nearest to them. A mean is a third of the trace. A numerical range is for every force constant being 0.1 eV/Å² stiffer or softer, and a permittivity is given as over a value where a direction that carries a dipole is too flat to resolve. The permittivity between two fields is the change in electric displacement over the change in field, each applied to the relaxed cell. An axis's soft mode is the lowest transverse vibration that gives at least a tenth of the ions' permittivity along it, or else the one that gives most. Where several give about a tenth, a slight change in the forces can change which that is. A negative frequency is an imaginary one. A polar distortion is one that allows a polarisation which the ions on their ideal sites wouldn't, and may be only a dopant's off-centring. Shifts are from the nearest ideal sites, less the anions' mean shift. Their polarisation has no part from the electrons, and includes that of the atoms that move around a dopant or vacancy, which isn't ferroelectricity. Space groups hold within 0.012 Å, and coordinations are Hoppe's effective ones. A cell's framework is the bonds of the cations on Ti's sites, up to 1.3 times each one's mean length. The cell counts as its phase while it keeps most of the ideal framework's bonds, gains few others, and keeps roughly its shape, so it may be tilted, distorted, or rebuilt around a dopant.", "known_errors": ["Against measurements, where the first method is judged by marks that were set beforehand. In these checks alone, a cell with any polar distortion counts as having a 1/ε of 0, since none of the measured crystals is ferroelectric.", "1/ε of titanates and KTaO₃ at room temperature, in r²SCAN+rVV10, PBEsol and the LDA: 5 values are off by a mean 46%, 61% and 32%, or with signs −43%, −61% and −12% (mark 20%). That misses. Scored again afterwards, with each polar cell's own permittivity: 5 values are off by a mean 36%, 42% and 32%, or with signs −33%, −41% and −12%.", "1/ε of rutile, titanates and BaZrO₃ under 50 K, in r²SCAN+rVV10, PBEsol and the LDA: 6 values are off by a mean 32%, 49% and 31%, or with signs −27%, −49% and −2.7% (mark 20%). That misses.", "1/ε between undoped oxides or their axes, in r²SCAN+rVV10, PBEsol and the LDA: 20 changes are off by 23%, 24% and 26% of their mean size (mark 50%); the sign is right in 20, 20 and 20 of 20 (mark 80%). That passes. Scored again afterwards, with each polar cell's own permittivity: 20 changes are off by 24%, 26% and 26% of their mean size; the sign is right in 20, 19 and 20 of 20.", "1/ε with doping or alloying, in rutile, perovskites and MgO, where Al in rutile has only a sign, in r²SCAN+rVV10, PBEsol and the LDA: 7 changes are off by 132%, 122% and 136% of their mean size (mark 50%); the sign is right in 8, 5 and 7 of 10 (mark 80%). That misses. Scored again afterwards, with each polar cell's own permittivity: 7 changes are off by 62%, 72% and 63% of their mean size; the sign is right in 8, 6 and 7 of 10.", "Whether a crystal, alloy or strained film is ferroelectric when cold, in r²SCAN+rVV10, PBEsol and the LDA: it's right in 17, 15 and 17 of 19 (mark 80%). That passes.", "SrTiO₃'s permittivity between ±1 MV/cm at room temperature, from a fit that is probably extrapolated, and which of two directions in rutile a field lowers more, in r²SCAN+rVV10, PBEsol and the LDA: 1 value is off by 39%, 54% and 17%, or with signs 39%, 54% and 17% (mark 30%); the sign is right in 1, 1 and 1 of 1 (mark 100%). That misses.", "Undoped oxides' soft modes at room temperature, in r²SCAN+rVV10, PBEsol and the LDA: 11 values are off by a mean 17%, 27% and 15%, or with signs −14%, −27% and −9% (mark 15%). That misses.", "Undoped oxides' lattice constants at room temperature, in r²SCAN+rVV10, PBEsol and the LDA: 12 values are off by a mean 0.2%, 0.3% and 1.2%, or with signs −0.2%, −0.3% and −1.2% (mark 0.5%). That passes.", "Undoped oxides' optical permittivity, which for the first method is PBEsol's on its structure, in r²SCAN+rVV10, PBEsol and the LDA: 7 values are off by a mean 15%, 16% and 15%, or with signs 15%, 16% and 15% (mark 10%). That misses.", "Undoped oxides' gaps, mostly optical ones, in HSE06, the dielectric-dependent hybrid, r²SCAN+rVV10, PBEsol and the LDA: 18 values are off by a mean 8%, 6%, 29%, 42% and 40%, or with signs −2.6%, 3.0%, −29%, −42% and −40% (mark 10%); 11 changes are off by 38%, 20%, 38%, 48% and 43% of their mean size (mark 50%); the sign is right in 10, 11, 10, 9 and 10 of 11 (mark 80%). That passes.", "A ferroelectric cell's permittivity is that of one frozen domain. So a dopant or strain that makes it more polar can lower it here, and yet raise it at room temperature, by bringing the Curie point nearer. No such permittivity has a check against measurements.", "A finer k-mesh moved a soft mode's force constant by up to 0.1 eV/Å² in rutile, anatase and SrTiO₃, which is about 3% of a permittivity of 100, and 30% of one of 1,000. Equivalent axes can differ by as much. Four cases were repeated whole on finer meshes, which moved their gaps by under 1%.", "In the first 63 repeats in Quantum ESPRESSO, with other potentials, PBEsol's 1/ε differed by a median 3%. Soft crystals differed more: KTaO₃'s permittivity was about 330 here and 2,500 there, and BaO's 109 and 75.", "A doped cell is one arrangement, and not an average over them. So the arrangement, and the cell's shape, can decide the sign of a change, and of a trend with the share.", "The learned potential slightly favours polar forms. Of the first 135 cells that were searched again from another seed, two ended lower, by 1 and 4 meV per formula unit. "], "static_permittivity_along_a_b_c": {"r²SCAN+rVV10": [166, 166, 19.4], "PBEsol": [199, 199, 20.4], "LDA": [108, 108, 19.1]}, "mean_static_permittivity": {"r²SCAN+rVV10": 117, "PBEsol": 140, "LDA": 78.4}, "optical_permittivity_along_a_b_c": {"PBEsol on the r²SCAN+rVV10 structure": [5.25, 5.25, 4.92], "PBEsol": [5.25, 5.25, 4.94], "LDA": [5.26, 5.26, 4.96]}, "along b (the most polarisable axis in PBEsol)": {"static_permittivity's_numerical_range": {"r²SCAN+rVV10": [152, 184], "PBEsol": [178, 227], "LDA": [101, 116]}, "permittivity_between_fields_of_±1_MV_per_cm": {"r²SCAN+rVV10": 110, "PBEsol": 123, "LDA": 92.3}, "polarisation_gained_in_each_field_uC_per_cm2": {"r²SCAN+rVV10": [9.67, 9.67], "PBEsol": [10.82, 10.82], "LDA": [8.09, 8.09]}, "energy_stored_in_each_field_J_per_cm3": {"r²SCAN+rVV10": [4.02, 4.02], "PBEsol": [4.36, 4.36], "LDA": [3.71, 3.71]}}, "soft_mode_along_a_b_c_per_cm": {"r²SCAN+rVV10": [89, 89, 209], "PBEsol": [80, 80, 201], "LDA": [91, 91, 212]}, "its_share_of_the_ions'_permittivity": {"r²SCAN+rVV10": [0.41, 0.41, 0.37], "PBEsol": [0.58, 0.58, 0.38], "LDA": [0.16, 0.16, 0.37]}, "the_cell's_lowest_and_highest_optical_vibration_per_cm": {"PBEsol": [54, 765]}, "gap_eV": {"r²SCAN+rVV10": 2.38, "PBEsol": 1.94, "LDA": 1.9, "HSE06": 3.5, "dielectric-dependent hybrid": 3.72}, "dielectric-dependent_hybrid's_share_of_exact_exchange": 0.194, "space_group": {"r²SCAN+rVV10": "P4/nmm", "PBEsol": "P4/nmm", "LDA": "P4/nmm"}, "a_b_c_A": {"r²SCAN+rVV10": [3.937, 3.937, 12.928], "PBEsol": [3.929, 3.929, 12.859], "LDA": [3.892, 3.892, 12.738]}, "angles_deg": {"r²SCAN+rVV10": [90.0, 90.0, 90.0], "PBEsol": [90.0, 90.0, 90.0], "LDA": [90.0, 90.0, 90.0]}, "volume_per_formula_unit_A3": {"r²SCAN+rVV10": 100.19, "PBEsol": 99.24, "LDA": 96.47}, "mean_polar_shift_of_Ti_along_a_b_c_A": {"r²SCAN+rVV10": [0.0, 0.0, 0.0], "PBEsol": [0.0, 0.0, 0.0], "LDA": [0.0, 0.0, 0.0]}, "mean_angle_at_the_anions_that_join_octahedra_deg": {"r²SCAN+rVV10": 179.9, "PBEsol": 179.9, "LDA": 179.9}, "what_explains_them_in_r²SCAN+rVV10": {"by_element": {"Ba": {"mean_bond_A": 2.784, "shortest_bond_A": 2.764, "coordination": 9.0, "largest_shift_A": 0.0, "mean_PBEsol_born_charge_along_a_b_c_e": [2.73, 2.73, 2.77]}, "Sr": {"mean_bond_A": 2.664, "shortest_bond_A": 2.458, "coordination": 8.5, "largest_shift_A": 0.07, "mean_PBEsol_born_charge_along_a_b_c_e": [2.36, 2.36, 2.79]}, "Ti": {"mean_bond_A": 1.971, "shortest_bond_A": 1.955, "coordination": 6.0, "largest_shift_A": 0.14, "mean_PBEsol_born_charge_along_a_b_c_e": [6.88, 6.88, 5.07]}, "O": {"largest_shift_A": 0.14, "mean_PBEsol_born_charge_along_a_b_c_e": [-2.99, -2.99, -2.66]}}, "framework's_bonds": {"ideal": 24, "lost": 0, "new": 0}, "valence_edge": {"over_the_mean_potential_at_the_oxygen_cores_eV": 121.8, "elements'_shares": {"O": 0.95}}, "conduction_edge": {"over_the_mean_potential_at_the_oxygen_cores_eV": 124.18, "elements'_shares": {"Ti": 0.96}}}, "changes": {"from": "Ruddlesden–Popper Sr₂TiO₄, stress-free", "1000 over the mean static permittivity": {"r²SCAN+rVV10": -10.3, "PBEsol": -8.2, "LDA": -6.7, "methods_agree_on_the_sign": "yes"}, "the permittivity between fields of ±1 MV/cm along the most polarisable axis": {"r²SCAN+rVV10": 42.6, "PBEsol": 40.9, "LDA": 26.5, "methods_agree_on_the_sign": "yes"}, "the gap, in eV": {"r²SCAN+rVV10": -0.05, "PBEsol": -0.06, "LDA": -0.09, "HSE06": -0.05, "dielectric-dependent hybrid": -0.1, "methods_agree_on_the_sign": "yes"}}, "r²SCAN+rVV10_structure": {"cell_A": [[3.937, 3.937, 0.0], [3.937, -3.937, 0.0], [0.0, 0.0, -12.928]], "fractional_positions": {"Ba": "0.0000 0.5000 0.1421; 0.5000 0.0000 0.1421; 0.0000 0.0000 0.3579; 0.5000 0.5000 0.3579", "Sr": "0.0000 0.5000 0.8521; 0.5000 0.0000 0.8521; 0.0000 0.0000 0.6479; 0.5000 0.5000 0.6479", "Ti": "0.0000 0.5000 0.5107; 0.5000 0.0000 0.5107; 0.0000 0.0000 0.9893; 0.5000 0.5000 0.9893", "O": "0.0000 0.5000 0.6619; 0.0000 0.5000 0.3559; 0.2500 0.2500 0.5108; 0.0000 0.0000 0.1441; 0.0000 0.0000 0.8381; 0.5000 0.0000 0.6619; 0.5000 0.0000 0.3559; 0.2500 0.2500 0.9892; 0.2500 0.7500 0.5108; 0.2500 0.7500 0.9892; 0.7500 0.2500 0.5108; 0.7500 0.7500 0.5108; 0.5000 0.5000 0.1441; 0.5000 0.5000 0.8381; 0.7500 0.7500 0.9892; 0.7500 0.2500 0.9892"}}, "run_times": ["a search with the learned potential PET-MAD (28 atoms): 177 s on 16 vCPUs (AMD EPYC).", "a search with the learned potential PET-MAD (28 atoms): 237 s on 32 vCPUs (AMD EPYC).", "PBEsol relaxation in VASP, 2 runs (28 atoms): 265 to 270 s each on 16 vCPUs (AMD EPYC, Intel Xeon).", "PBEsol forces on displaced atoms in VASP (28 atoms): 1,404 s on 16 vCPUs (AMD EPYC).", "r²SCAN+rVV10 relaxation in VASP (28 atoms): 901 s on 16 vCPUs (AMD EPYC).", "PBEsol permittivity and Born charges by perturbation theory in VASP, 2 runs (28 atoms): 1,033 to 1,809 s each on 16 vCPUs (AMD EPYC, Intel Xeon).", "r²SCAN+rVV10 forces on displaced atoms in VASP, 2 runs (28 atoms): 820 to 914 s each on 16 vCPUs (AMD EPYC).", "r²SCAN+rVV10 relaxation under constant forces in VASP, 2 runs (28 atoms): 692 to 1,573 s each on 16 vCPUs (AMD EPYC).", "r²SCAN+rVV10 levels on a fine mesh in VASP (28 atoms): 490 s on 16 vCPUs (AMD EPYC).", "PBEsol relaxation under constant forces in VASP (28 atoms): 457 s on 16 vCPUs (Intel Xeon).", "PBEsol levels on a fine mesh in VASP, 2 runs (28 atoms): 288 to 403 s each on 16 vCPUs (AMD EPYC).", "LDA relaxation in VASP (28 atoms): 490 s on 16 vCPUs (Intel Xeon).", "LDA forces on displaced atoms in VASP (28 atoms): 469 s on 16 vCPUs (Intel Xeon).", "LDA permittivity and Born charges by perturbation theory in VASP (28 atoms): 1,551 s on 16 vCPUs (Intel Xeon).", "LDA relaxation under constant forces in VASP (28 atoms): 252 s on 16 vCPUs (Intel Xeon).", "LDA levels on a fine mesh in VASP (28 atoms): 290 s on 16 vCPUs (AMD EPYC).", "HSE06 single point in VASP (28 atoms): 866 s on 32 vCPUs (AMD EPYC).", "dielectric-dependent hybrid single point in VASP (28 atoms): 1,156 s on 32 vCPUs (AMD EPYC)."]}